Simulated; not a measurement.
{"formula": "Ni9Pt2Sb", "space_group": "P4/mmm", "property": "magnetic moments under pressure", "method": {"name": "r²SCAN, from cells of slightly less and more volume with the shape and atoms relaxed, at 0 K", "program": "dft", "known_error": "In our tests of r²SCAN on three strongly magnetic metals, the net moment's fall with pressure was within 12% of the measured one in two of them, but three times too small in YFe₂, and in 29 crystals whose d ln m/d ln V was 1 or more, another meta-GGA found no magnetic order in half, and typically differed by a factor of two in the rest."}, "notes": ["The values leave out spin–orbit coupling.", "The remaining notes are on the crystal's structure and ground state.", "r²SCAN can give a metal moments that are too large, or that the real one lacks, and can choose the wrong order."], "caution": "Some of these results are doubtful; see the notes after them.", "structure": {"cell": {"a": 3.656, "c": 10.872}, "sites": [["Ni", "1a", 0, 0, 0], ["Ni", "2e", 0, 0.5, 0.5], ["Ni", "2g", 0, 0, 0.3341], ["Ni", "4i", 0, 0.5, 0.1704], ["Pt", "2h", 0.5, 0.5, 0.3371], ["Sb", "1c", 0.5, 0.5, 0]], "relaxed_in": "r²SCAN", "starting_structure": "a calculated one from the Alexandria database"}, "values": {"log_moment_slope_with_log_volume": 2.15, "hydrostatic_bulk_modulus_GPa": 204}, "ground_state": {"method": "r²SCAN", "program": "dft", "energy_above_hull_meV_per_atom": 36, "magnetic_order": "ferromagnetic", "kind_of_order_is_decided_in_this_method": false}, "notes_on_the_results": {"notes": ["With 2% less and more volume (steps of 0.02 in ln V), and the shape and atoms relaxed, in the same magnetic order, the pressure changes by +4.31 and −3.85 GPa, which is a bulk modulus of 204 GPa. Each 1% of volume changes a by 0.33% and c by 0.34%.", "The integral of the spin density's size, which is 0.59 μB per atom, changes by −3.94% when squeezed and by +4.65% when stretched, so d ln m/d ln V is 2.15. The net moment changes by −0.222 and +0.270 μB per formula unit.", "Its elastic constants didn't settle whether the structure is mechanically stable, and these results are for it with its symmetry kept.", "The remaining notes are on the crystal's structure and ground state.", "The magnetic order is undecided, since the lowest states are too close to rank with confidence."]}, "run_times": {"this_property": ["r²SCAN relaxation in a fixed cell, 5 runs (12 atoms, 588 k-points, spin-polarised): from 20 s (1 step) to 51 s (4 steps) on 16 vCPUs (Intel Xeon), summing to 3.1 min."]}}